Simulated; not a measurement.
{"series": "the step X• + H₂ → X–H + H (X is the site's own atom), at the dangling bonds in a stack of SiO₂ on the polar faces of Al₀.₂₅Ga₀.₇₅N", "what_changes": "the site", "about": "These values are gathered from the members' own records, and the series may have further members that aren't given here. A pair of members is compared in the methods that have both. The methods disagree on it if two put it in opposite orders, each by more than any stated margin, and it's otherwise too close to tell if one is within that margin. Signs are counted likewise. A percentage is null where the mean size is within the margin. Agreement between methods doesn't show that they're right.", "quantities": [{"quantity": "the barrier from the start, in eV", "methods_and_checks": ["Plane-wave PAW DFT, with waves that fade out about a cutoff of 510 eV and end at 561, the one k-point (¼, ¼, ¼) and 0.01 eV of Gaussian smearing. A learned potential proposed each route, and r²SCAN and HSE06 each relaxed its ends and its elastic band, unless a member's note says otherwise. The other hybrids are single points on HSE06's path, and the other functionals on r²SCAN's. Each member has its own lowest route, so the partner atoms can differ, as well as what the series changes. A route has a start and an end. Each is this route's own local minimum, with the reactants or the products side by side, and their lowest form can lie well under it. A site alone was relaxed once from the clean stack's structure, with no search for lower forms. Against 10 measured activation energies of H₂'s reaction with dangling bonds and of the H's loss, with zero-point terms, HSE06 was 0.35 eV off on average (16% of their size). That missed our marks, but beat predicting no change between like cases. The others' mean misses were: HISS 0.36 eV (17%), r²SCAN 0.39 eV (18%). At the Si and Ge of a channel, its barriers counted from H₂ in the gas were on average 0.33 eV too low (21%), and its energies to free an H atom 0.48 eV too high (18%). Some of the measured barriers count from H₂ dissolved in the oxide, which could move that first error by 0.1 eV (6%) either way. Those are all in Si, SiGe, SiC or SiO₂, and no other material's, passivant's or step's energy was checked."], "members": [{"member": "a dangling bond on Ga, backed by three N, at H155, 0.6 Å into the Al₀.₂₅Ga₀.₇₅N from interface 1, the metal face, (0001), of Al₀.₂₅Ga₀.₇₅N under SiO₂", "note": "In HSE06 and r²SCAN the start's H₂ is stretched, so it is bound to the site and not free. In HSE06 and r²SCAN the H that is given off ends bonded to O152, and not as a free atom.", "HSE06": 1.07, "LC-ωPBE": 1.02, "r²SCAN": 1.0, "RPBE": 1.03}, {"member": "a dangling bond on Ga, backed by three N, at H156, 0.6 Å into the Al₀.₂₅Ga₀.₇₅N from interface 1, the metal face, (0001), of Al₀.₂₅Ga₀.₇₅N under SiO₂", "note": "In HSE06 and r²SCAN the start's H₂ is stretched, so it is bound to the site and not free. In HSE06 and r²SCAN the H that is given off ends bonded to O152, and not as a free atom.", "HSE06": 1.31, "HISS": 1.38, "LC-ωPBE": 1.28, "r²SCAN": 1.24, "r²SCAN+rVV10": 1.23, "RPBE": 1.3}, {"member": "a dangling bond on N, backed by three Ga, at H173, 0.9 Å into the Al₀.₂₅Ga₀.₇₅N from interface 2, the N face, (000-1), of Al₀.₂₅Ga₀.₇₅N under SiO₂", "note": "In HSE06 and r²SCAN the top still has the start's bonds unstretched. They change between other images, where a top of their own wasn't climbed, and could be higher."}, {"member": "a dangling bond on N, backed by three Ga, at H176, 1.0 Å into the Al₀.₂₅Ga₀.₇₅N from interface 2, the N face, (000-1), of Al₀.₂₅Ga₀.₇₅N under SiO₂", "HSE06": 0.39, "HISS": 0.54, "LC-ωPBE": 0.49, "r²SCAN": 0.37, "r²SCAN+rVV10": 0.37, "RPBE": 0.28}, {"member": "a dangling bond on N, backed by two Al and one Ga, at H174, 0.8 Å into the Al₀.₂₅Ga₀.₇₅N from interface 2, the N face, (000-1), of Al₀.₂₅Ga₀.₇₅N under SiO₂", "HSE06": 0.07, "HISS": 0.16, "LC-ωPBE": 0.15, "r²SCAN": 0.05, "r²SCAN+rVV10": 0.05, "RPBE": 0.0}, {"member": "a dangling bond on N, backed by two Ga and one Al, at H175, 0.8 Å into the Al₀.₂₅Ga₀.₇₅N from interface 2, the N face, (000-1), of Al₀.₂₅Ga₀.₇₅N under SiO₂", "note": "In HSE06 and r²SCAN the start lies under 0.03 eV below the top, and so is hardly a minimum. In r²SCAN the top is that of the reactants' approach, and H267–H268 breaks between later images, so no rates are given. In r²SCAN another route's start, with the reactants placed otherwise, lies 0.57 eV under this one's, so the barrier from there is that much higher.", "HSE06": 0.01, "HISS": 0.04, "LC-ωPBE": 0.05, "r²SCAN": 0.01, "r²SCAN+rVV10": 0.01, "RPBE": 0.0}]}, {"quantity": "the reverse barrier, in eV", "methods_and_checks": ["Plane-wave PAW DFT, with waves that fade out about a cutoff of 510 eV and end at 561, the one k-point (¼, ¼, ¼) and 0.01 eV of Gaussian smearing. A learned potential proposed each route, and r²SCAN and HSE06 each relaxed its ends and its elastic band, unless a member's note says otherwise. The other hybrids are single points on HSE06's path, and the other functionals on r²SCAN's. Each member has its own lowest route, so the partner atoms can differ, as well as what the series changes. A route has a start and an end. Each is this route's own local minimum, with the reactants or the products side by side, and their lowest form can lie well under it. A site alone was relaxed once from the clean stack's structure, with no search for lower forms. Against 10 measured activation energies of H₂'s reaction with dangling bonds and of the H's loss, with zero-point terms, HSE06 was 0.35 eV off on average (16% of their size). That missed our marks, but beat predicting no change between like cases. The others' mean misses were: HISS 0.36 eV (17%), r²SCAN 0.39 eV (18%). At the Si and Ge of a channel, its barriers counted from H₂ in the gas were on average 0.33 eV too low (21%), and its energies to free an H atom 0.48 eV too high (18%). Some of the measured barriers count from H₂ dissolved in the oxide, which could move that first error by 0.1 eV (6%) either way. Those are all in Si, SiGe, SiC or SiO₂, and no other material's, passivant's or step's energy was checked."], "members": [{"member": "a dangling bond on Ga, backed by three N, at H155, 0.6 Å into the Al₀.₂₅Ga₀.₇₅N from interface 1, the metal face, (0001), of Al₀.₂₅Ga₀.₇₅N under SiO₂", "note": "In HSE06 and r²SCAN the start's H₂ is stretched, so it is bound to the site and not free. In HSE06 and r²SCAN the H that is given off ends bonded to O152, and not as a free atom.", "HSE06": 0.97, "LC-ωPBE": 1.01, "r²SCAN": 0.81, "r²SCAN+rVV10": 0.81, "RPBE": 0.8}, {"member": "a dangling bond on Ga, backed by three N, at H156, 0.6 Å into the Al₀.₂₅Ga₀.₇₅N from interface 1, the metal face, (0001), of Al₀.₂₅Ga₀.₇₅N under SiO₂", "note": "In HSE06 and r²SCAN the start's H₂ is stretched, so it is bound to the site and not free. In HSE06 and r²SCAN the H that is given off ends bonded to O152, and not as a free atom.", "HSE06": 1.21, "HISS": 1.29, "LC-ωPBE": 1.24}, {"member": "a dangling bond on N, backed by three Ga, at H173, 0.9 Å into the Al₀.₂₅Ga₀.₇₅N from interface 2, the N face, (000-1), of Al₀.₂₅Ga₀.₇₅N under SiO₂", "note": "In HSE06 and r²SCAN the top still has the start's bonds unstretched. They change between other images, where a top of their own wasn't climbed, and could be higher.", "HSE06": 1.51, "HISS": 1.5, "LC-ωPBE": 1.64, "r²SCAN": 1.43, "r²SCAN+rVV10": 1.46, "RPBE": 1.5}, {"member": "a dangling bond on N, backed by three Ga, at H176, 1.0 Å into the Al₀.₂₅Ga₀.₇₅N from interface 2, the N face, (000-1), of Al₀.₂₅Ga₀.₇₅N under SiO₂", "HSE06": 0.98, "LC-ωPBE": 1.17, "r²SCAN": 0.87, "r²SCAN+rVV10": 0.87, "RPBE": 0.69}, {"member": "a dangling bond on N, backed by two Al and one Ga, at H174, 0.8 Å into the Al₀.₂₅Ga₀.₇₅N from interface 2, the N face, (000-1), of Al₀.₂₅Ga₀.₇₅N under SiO₂", "HSE06": 0.64, "HISS": 0.74, "LC-ωPBE": 0.81, "r²SCAN": 0.55, "r²SCAN+rVV10": 0.56, "RPBE": 0.4}, {"member": "a dangling bond on N, backed by two Ga and one Al, at H175, 0.8 Å into the Al₀.₂₅Ga₀.₇₅N from interface 2, the N face, (000-1), of Al₀.₂₅Ga₀.₇₅N under SiO₂", "note": "In HSE06 and r²SCAN the start lies under 0.03 eV below the top, and so is hardly a minimum. In r²SCAN the top is that of the reactants' approach, and H267–H268 breaks between later images, so no rates are given. In r²SCAN another route's start, with the reactants placed otherwise, lies 0.57 eV under this one's, so the barrier from there is that much higher.", "HSE06": 0.76, "HISS": 0.77, "LC-ωPBE": 0.89, "r²SCAN": 0.68, "r²SCAN+rVV10": 0.69, "RPBE": 0.62}]}, {"quantity": "the reaction energy, in eV", "methods_and_checks": ["Plane-wave PAW DFT, with waves that fade out about a cutoff of 510 eV and end at 561, the one k-point (¼, ¼, ¼) and 0.01 eV of Gaussian smearing. A learned potential proposed each route, and r²SCAN and HSE06 each relaxed its ends and its elastic band, unless a member's note says otherwise. The other hybrids are single points on HSE06's path, and the other functionals on r²SCAN's. Each member has its own lowest route, so the partner atoms can differ, as well as what the series changes. A route has a start and an end. Each is this route's own local minimum, with the reactants or the products side by side, and their lowest form can lie well under it. A site alone was relaxed once from the clean stack's structure, with no search for lower forms. Against 10 measured activation energies of H₂'s reaction with dangling bonds and of the H's loss, with zero-point terms, HSE06 was 0.35 eV off on average (16% of their size). That missed our marks, but beat predicting no change between like cases. The others' mean misses were: HISS 0.36 eV (17%), r²SCAN 0.39 eV (18%). At the Si and Ge of a channel, its barriers counted from H₂ in the gas were on average 0.33 eV too low (21%), and its energies to free an H atom 0.48 eV too high (18%). Some of the measured barriers count from H₂ dissolved in the oxide, which could move that first error by 0.1 eV (6%) either way. Those are all in Si, SiGe, SiC or SiO₂, and no other material's, passivant's or step's energy was checked."], "members": [{"member": "a dangling bond on Ga, backed by three N, at H155, 0.6 Å into the Al₀.₂₅Ga₀.₇₅N from interface 1, the metal face, (0001), of Al₀.₂₅Ga₀.₇₅N under SiO₂", "note": "In HSE06 and r²SCAN the start's H₂ is stretched, so it is bound to the site and not free. In HSE06 and r²SCAN the H that is given off ends bonded to O152, and not as a free atom.", "HSE06": 0.09, "HISS": 0.06, "LC-ωPBE": 0.01, "r²SCAN": 0.19, "r²SCAN+rVV10": 0.18, "RPBE": 0.22}, {"member": "a dangling bond on Ga, backed by three N, at H156, 0.6 Å into the Al₀.₂₅Ga₀.₇₅N from interface 1, the metal face, (0001), of Al₀.₂₅Ga₀.₇₅N under SiO₂", "note": "In HSE06 and r²SCAN the start's H₂ is stretched, so it is bound to the site and not free. In HSE06 and r²SCAN the H that is given off ends bonded to O152, and not as a free atom.", "HSE06": 0.1, "HISS": 0.09, "LC-ωPBE": 0.04, "r²SCAN": 0.18, "r²SCAN+rVV10": 0.17, "RPBE": 0.24}, {"member": "a dangling bond on N, backed by three Ga, at H173, 0.9 Å into the Al₀.₂₅Ga₀.₇₅N from interface 2, the N face, (000-1), of Al₀.₂₅Ga₀.₇₅N under SiO₂", "note": "In HSE06 and r²SCAN the top still has the start's bonds unstretched. They change between other images, where a top of their own wasn't climbed, and could be higher.", "HSE06": -0.42, "HISS": -0.44, "LC-ωPBE": -0.52, "r²SCAN": -0.31, "r²SCAN+rVV10": -0.34, "RPBE": -0.16}, {"member": "a dangling bond on N, backed by three Ga, at H176, 1.0 Å into the Al₀.₂₅Ga₀.₇₅N from interface 2, the N face, (000-1), of Al₀.₂₅Ga₀.₇₅N under SiO₂", "HSE06": -0.59, "HISS": -0.58, "LC-ωPBE": -0.68, "r²SCAN": -0.49, "r²SCAN+rVV10": -0.51, "RPBE": -0.41}, {"member": "a dangling bond on N, backed by two Al and one Ga, at H174, 0.8 Å into the Al₀.₂₅Ga₀.₇₅N from interface 2, the N face, (000-1), of Al₀.₂₅Ga₀.₇₅N under SiO₂", "HSE06": -0.58, "HISS": -0.58, "LC-ωPBE": -0.66, "r²SCAN": -0.49, "r²SCAN+rVV10": -0.51, "RPBE": -0.4}, {"member": "a dangling bond on N, backed by two Ga and one Al, at H175, 0.8 Å into the Al₀.₂₅Ga₀.₇₅N from interface 2, the N face, (000-1), of Al₀.₂₅Ga₀.₇₅N under SiO₂", "note": "In HSE06 and r²SCAN the start lies under 0.03 eV below the top, and so is hardly a minimum. In r²SCAN the top is that of the reactants' approach, and H267–H268 breaks between later images, so no rates are given. In r²SCAN another route's start, with the reactants placed otherwise, lies 0.57 eV under this one's, so the barrier from there is that much higher.", "HSE06": -0.75, "HISS": -0.73, "LC-ωPBE": -0.84, "r²SCAN": -0.67, "r²SCAN+rVV10": -0.69, "RPBE": -0.62}], "agreement": {"margin": 0.05, "all methods": {"on_each_member's_sign": {"agree": 4, "disagree": 0, "too_close_to_tell": 2}, "on_each_pair's_order": {"agree": 13, "disagree": 0, "too_close_to_tell": 2}}, "HISS against HSE06": {"on_each_member's_sign": {"agree": 6, "disagree": 0}, "on_each_pair's_order": {"agree": 13, "disagree": 0, "too_close_to_tell": 2}, "mean_difference": -0.005, "mean_absolute_difference_as_percent_of_the_mean_size": 3.6, "mean_absolute_difference_in_changes_between_members_as_percent_of_their_mean_size": 5.4}, "LC-ωPBE against HSE06": {"on_each_member's_sign": {"agree": 4, "disagree": 0, "too_close_to_tell": 2}, "on_each_pair's_order": {"agree": 13, "disagree": 0, "too_close_to_tell": 2}, "mean_difference": -0.0833, "mean_absolute_difference_as_percent_of_the_mean_size": 19.8, "mean_absolute_difference_in_changes_between_members_as_percent_of_their_mean_size": 3.7}, "r²SCAN against HSE06": {"on_each_member's_sign": {"agree": 6, "disagree": 0}, "on_each_pair's_order": {"agree": 13, "disagree": 0, "too_close_to_tell": 2}, "mean_difference": 0.0933, "mean_absolute_difference_as_percent_of_the_mean_size": 22.1, "mean_absolute_difference_in_changes_between_members_as_percent_of_their_mean_size": 3.4}, "r²SCAN+rVV10 against HSE06": {"on_each_member's_sign": {"agree": 6, "disagree": 0}, "on_each_pair's_order": {"agree": 13, "disagree": 0, "too_close_to_tell": 2}, "mean_difference": 0.075, "mean_absolute_difference_as_percent_of_the_mean_size": 17.8, "mean_absolute_difference_in_changes_between_members_as_percent_of_their_mean_size": 2.9}, "RPBE against HSE06": {"on_each_member's_sign": {"agree": 6, "disagree": 0}, "on_each_pair's_order": {"agree": 13, "disagree": 0, "too_close_to_tell": 2}, "mean_difference": 0.17, "mean_absolute_difference_as_percent_of_the_mean_size": 40.3, "mean_absolute_difference_in_changes_between_members_as_percent_of_their_mean_size": 13.0}}}, {"quantity": "the top's height over the separated reactants, with the site neutral, any molecule in the gas and any carrier at the band edge of Al₀.₂₅Ga₀.₇₅N, in eV", "methods_and_checks": ["Plane-wave PAW DFT, with waves that fade out about a cutoff of 510 eV and end at 561, the one k-point (¼, ¼, ¼) and 0.01 eV of Gaussian smearing. A learned potential proposed each route, and r²SCAN and HSE06 each relaxed its ends and its elastic band, unless a member's note says otherwise. The other hybrids are single points on HSE06's path, and the other functionals on r²SCAN's. Each member has its own lowest route, so the partner atoms can differ, as well as what the series changes. A route has a start and an end. Each is this route's own local minimum, with the reactants or the products side by side, and their lowest form can lie well under it. A site alone was relaxed once from the clean stack's structure, with no search for lower forms. Against 10 measured activation energies of H₂'s reaction with dangling bonds and of the H's loss, with zero-point terms, HSE06 was 0.35 eV off on average (16% of their size). That missed our marks, but beat predicting no change between like cases. The others' mean misses were: HISS 0.36 eV (17%), r²SCAN 0.39 eV (18%). At the Si and Ge of a channel, its barriers counted from H₂ in the gas were on average 0.33 eV too low (21%), and its energies to free an H atom 0.48 eV too high (18%). Some of the measured barriers count from H₂ dissolved in the oxide, which could move that first error by 0.1 eV (6%) either way. Those are all in Si, SiGe, SiC or SiO₂, and no other material's, passivant's or step's energy was checked."], "members": [{"member": "a dangling bond on Ga, backed by three N, at H155, 0.6 Å into the Al₀.₂₅Ga₀.₇₅N from interface 1, the metal face, (0001), of Al₀.₂₅Ga₀.₇₅N under SiO₂", "note": "In HSE06 and r²SCAN the start's H₂ is stretched, so it is bound to the site and not free. In HSE06 and r²SCAN the H that is given off ends bonded to O152, and not as a free atom.", "HSE06": 0.85, "HISS": 0.8, "LC-ωPBE": 0.76, "r²SCAN": 0.74, "r²SCAN+rVV10": 0.63, "RPBE": 1.14}, {"member": "a dangling bond on Ga, backed by three N, at H156, 0.6 Å into the Al₀.₂₅Ga₀.₇₅N from interface 1, the metal face, (0001), of Al₀.₂₅Ga₀.₇₅N under SiO₂", "note": "In HSE06 and r²SCAN the start's H₂ is stretched, so it is bound to the site and not free. In HSE06 and r²SCAN the H that is given off ends bonded to O152, and not as a free atom.", "HSE06": 1.07, "HISS": 1.03, "r²SCAN": 0.96, "r²SCAN+rVV10": 0.85, "RPBE": 1.41}, {"member": "a dangling bond on N, backed by three Ga, at H173, 0.9 Å into the Al₀.₂₅Ga₀.₇₅N from interface 2, the N face, (000-1), of Al₀.₂₅Ga₀.₇₅N under SiO₂", "note": "In HSE06 and r²SCAN the top still has the start's bonds unstretched. They change between other images, where a top of their own wasn't climbed, and could be higher."}, {"member": "a dangling bond on N, backed by three Ga, at H176, 1.0 Å into the Al₀.₂₅Ga₀.₇₅N from interface 2, the N face, (000-1), of Al₀.₂₅Ga₀.₇₅N under SiO₂", "HSE06": 1.18, "HISS": 1.29, "LC-ωPBE": 1.29, "r²SCAN+rVV10": 0.97, "RPBE": 1.36}, {"member": "a dangling bond on N, backed by two Al and one Ga, at H174, 0.8 Å into the Al₀.₂₅Ga₀.₇₅N from interface 2, the N face, (000-1), of Al₀.₂₅Ga₀.₇₅N under SiO₂", "HSE06": 0.75, "HISS": 0.77, "LC-ωPBE": 0.8, "r²SCAN": 0.66, "r²SCAN+rVV10": 0.54}, {"member": "a dangling bond on N, backed by two Ga and one Al, at H175, 0.8 Å into the Al₀.₂₅Ga₀.₇₅N from interface 2, the N face, (000-1), of Al₀.₂₅Ga₀.₇₅N under SiO₂", "note": "In HSE06 and r²SCAN the start lies under 0.03 eV below the top, and so is hardly a minimum. In r²SCAN the top is that of the reactants' approach, and H267–H268 breaks between later images, so no rates are given. In r²SCAN another route's start, with the reactants placed otherwise, lies 0.57 eV under this one's, so the barrier from there is that much higher.", "HSE06": 0.64, "HISS": 0.63, "LC-ωPBE": 0.69, "r²SCAN": 0.56, "r²SCAN+rVV10": 0.45, "RPBE": 0.93}]}, {"quantity": "the reaction energy between the separated reactants and products, in eV", "methods_and_checks": ["Plane-wave PAW DFT, with waves that fade out about a cutoff of 510 eV and end at 561, the one k-point (¼, ¼, ¼) and 0.01 eV of Gaussian smearing. A learned potential proposed each route, and r²SCAN and HSE06 each relaxed its ends and its elastic band, unless a member's note says otherwise. The other hybrids are single points on HSE06's path, and the other functionals on r²SCAN's. Each member has its own lowest route, so the partner atoms can differ, as well as what the series changes. A route has a start and an end. Each is this route's own local minimum, with the reactants or the products side by side, and their lowest form can lie well under it. A site alone was relaxed once from the clean stack's structure, with no search for lower forms. Against 10 measured activation energies of H₂'s reaction with dangling bonds and of the H's loss, with zero-point terms, HSE06 was 0.35 eV off on average (16% of their size). That missed our marks, but beat predicting no change between like cases. The others' mean misses were: HISS 0.36 eV (17%), r²SCAN 0.39 eV (18%). At the Si and Ge of a channel, its barriers counted from H₂ in the gas were on average 0.33 eV too low (21%), and its energies to free an H atom 0.48 eV too high (18%). Some of the measured barriers count from H₂ dissolved in the oxide, which could move that first error by 0.1 eV (6%) either way. Those are all in Si, SiGe, SiC or SiO₂, and no other material's, passivant's or step's energy was checked."], "members": [{"member": "a dangling bond on Ga, backed by three N, at H155, 0.6 Å into the Al₀.₂₅Ga₀.₇₅N from interface 1, the metal face, (0001), of Al₀.₂₅Ga₀.₇₅N under SiO₂", "note": "In HSE06 and r²SCAN the start's H₂ is stretched, so it is bound to the site and not free. In HSE06 and r²SCAN the H that is given off ends bonded to O152, and not as a free atom.", "HSE06": 1.21, "LC-ωPBE": 1.01, "r²SCAN": 1.31, "r²SCAN+rVV10": 1.28}, {"member": "a dangling bond on Ga, backed by three N, at H156, 0.6 Å into the Al₀.₂₅Ga₀.₇₅N from interface 1, the metal face, (0001), of Al₀.₂₅Ga₀.₇₅N under SiO₂", "note": "In HSE06 and r²SCAN the start's H₂ is stretched, so it is bound to the site and not free. In HSE06 and r²SCAN the H that is given off ends bonded to O152, and not as a free atom.", "HSE06": 1.2, "HISS": 1.07, "LC-ωPBE": 1.02, "r²SCAN": 1.29, "r²SCAN+rVV10": 1.26, "RPBE": 1.53}, {"member": "a dangling bond on N, backed by three Ga, at H173, 0.9 Å into the Al₀.₂₅Ga₀.₇₅N from interface 2, the N face, (000-1), of Al₀.₂₅Ga₀.₇₅N under SiO₂", "note": "In HSE06 and r²SCAN the top still has the start's bonds unstretched. They change between other images, where a top of their own wasn't climbed, and could be higher.", "HSE06": -0.43, "HISS": -0.47, "LC-ωPBE": -0.53, "r²SCAN": -0.23, "r²SCAN+rVV10": -0.28, "RPBE": -0.1}, {"member": "a dangling bond on N, backed by three Ga, at H176, 1.0 Å into the Al₀.₂₅Ga₀.₇₅N from interface 2, the N face, (000-1), of Al₀.₂₅Ga₀.₇₅N under SiO₂", "HSE06": -0.11, "HISS": -0.15, "LC-ωPBE": -0.21, "r²SCAN": 0.1, "r²SCAN+rVV10": 0.06, "RPBE": 0.24}, {"member": "a dangling bond on N, backed by two Al and one Ga, at H174, 0.8 Å into the Al₀.₂₅Ga₀.₇₅N from interface 2, the N face, (000-1), of Al₀.₂₅Ga₀.₇₅N under SiO₂", "HSE06": -0.29, "HISS": -0.34, "LC-ωPBE": -0.39, "r²SCAN": -0.1, "r²SCAN+rVV10": -0.14, "RPBE": 0.07}, {"member": "a dangling bond on N, backed by two Ga and one Al, at H175, 0.8 Å into the Al₀.₂₅Ga₀.₇₅N from interface 2, the N face, (000-1), of Al₀.₂₅Ga₀.₇₅N under SiO₂", "note": "In HSE06 and r²SCAN the start lies under 0.03 eV below the top, and so is hardly a minimum. In r²SCAN the top is that of the reactants' approach, and H267–H268 breaks between later images, so no rates are given. In r²SCAN another route's start, with the reactants placed otherwise, lies 0.57 eV under this one's, so the barrier from there is that much higher.", "HSE06": -0.43, "HISS": -0.47, "LC-ωPBE": -0.53, "r²SCAN": -0.23, "r²SCAN+rVV10": -0.28, "RPBE": -0.11}]}]}